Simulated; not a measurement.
{"formula": "Ag2AuSnS4", "space_group": "I-42m", "property": "orbital make-up of the electronic states", "method": {"name": "r²SCAN, with Löwdin's projections of the states", "program": "our DFT code", "known_error": "In our tests on 61 crystals, our DFT code and VASP agreed within 0.05 eV on a centre and 1 point on a share nine times in ten, but another choice of orbitals often changes a share by 10 to 60% of itself, and typically moves a centre by 0.1 eV, or by 0.3 for an early metal's d and 0.7 for a metal's p."}, "notes": ["Our DFT code projects the states on free atoms' orbitals, made orthogonal by Löwdin's method, and our own script averages over energy, so counts and shares are approximate.", "A shell's centre is the mean energy of the middle 80% of its filled states, over all its element's atoms, and its marks are the means around their 10% and 90% points. Its count includes its share of the bonds, so a formally empty shell has one too.", "Energies are from the Fermi level, and states are counted down to −12 eV, or −17 for Sn 5s, Sn 5p and S 3p. A shell may have gaps between its marks, so its centre is a mean and needn't be a level. Weight in a distant band can pull a mark far out, and the centre too.", "Densities of states are of both spins, and are converged to about 5%, except beside narrow peaks and in dips. Those at the Fermi level are averaged over about 0.1 eV, so beside a steep edge they take in its tail.", "The rest of the states lies in shells that aren't named, such as most elements' outer s, or in no orbital, as between the atoms. Most metals' empty p shells aren't projected on, so their neighbours' counts and shares take in part of that weight.", "These states are calculated without spin–orbit coupling, which would split Au 5d and Sn 5p."], "structure": {"cell": {"a": 5.736, "c": 11.495}, "sites": [["Ag", "4d", 0, 0.5, 0.25], ["Au", "2a", 0, 0, 0], ["Sn", "2b", 0, 0, 0.5], ["S", "8i", 0.2464, 0.2464, 0.3794]], "relaxed_in": "r²SCAN", "starting_structure": "a calculated one from the Alexandria database"}, "values": {"filled_shells": {"Ag 4d": {"electrons_per_atom": 9.8, "centre_eV": -3.4, "lower_mark_eV": -4.8, "upper_mark_eV": -1.5}, "Au 5d": {"electrons_per_atom": 9.5, "centre_eV": -3.34, "lower_mark_eV": -5.0, "upper_mark_eV": -0.9}, "Sn 5s": {"electrons_per_atom": 1.2, "centre_eV": -8.63, "lower_mark_eV": -13.9, "upper_mark_eV": -4.4}, "Sn 5p": {"electrons_per_atom": 1.9, "centre_eV": null, "lower_mark_eV": null, "upper_mark_eV": -1.6}, "S 3p": {"electrons_per_atom": 4.7, "centre_eV": -3.28, "lower_mark_eV": -5.6, "upper_mark_eV": -0.5}}, "states_at_the_fermi_level_per_eV_per_atom": 0.71, "mean_states_per_eV_per_atom_in_ranges_from_the_fermi_level": {"−1.5 to 0 eV": 0.74, "−0.3 to 0 eV": 0.75, "0 to 0.3 eV": 0.38, "0 to 1.5 eV": 0.089}, "shares_at_the_fermi_level_percent": {"S 3p": 63, "Ag 4d": 17, "Au 5d": 16, "Sn 5p": 1, "the rest": 3}, "states_at_the_fermi_level_per_eV_per_atom_of_its_element": {"Ag 4d": 0.47, "Au 5d": 0.91, "Sn 5s": 0.016, "Sn 5p": 0.05, "S 3p": 0.89}}, "ground_state": {"method": "r²SCAN", "program": "our DFT code", "energy_above_hull_meV_per_atom": 102, "magnetic_order": "none"}, "notes_on_the_results": {"notes": ["Part of Sn 5p lies far down, among the s bands, which pull its lower mark down to −13.2 eV, and can pull its centre too, which comes out at −6.02 eV, so neither is given as a value.", "Within 1.5 eV of the Fermi level the density of states, per eV and atom and averaged over about 0.1 eV, is highest (1.06) at −0.85 eV. It stays above half of that from −2.23 to +0.08 eV, which reaches beyond those 1.5 eV. Unaveraged, it is under 0.002, as in a gap or a very light band, from about +0.44 to +0.94 eV."]}, "run_times": {"this_property": ["Our DFT code, r²SCAN single point with density of states (8 atoms, 7×7×7 k-mesh, 13×13×13 k-mesh for the density of states): 20 s on 16 vCPUs (Intel Xeon)."]}}